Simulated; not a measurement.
{"fragment": "NH3", "formula": "H3N", "covered_by": "O*, 6 in the cell, or 5.9 a nm²", "face": "Ru(0001)", "about": "Part of a network of reactions for the thermal atomic layer deposition of Ru on itself. The slab was cut from the crystal at rev-vdW-DF2's lattice (a = 2.711, c = 4.276 Å), and is 6.4 Å thick, with its lowest 50% of atoms held. In rev-vdW-DF2's tests of this slab with Cl, CO and an adatom, a finer k-mesh than the energies' moved an energy of adsorption by up to 0.01 eV (0.5%), a wider cell (where the site was the same) by 0.01 eV (0.6%), and more held layers by 0.07 eV (3.3%), where the percentages are of those energies' mean size.", "method": "Plane-wave PAW DFT in our DFT code. rev-vdW-DF2 made the structures and vibrations, from starts that learned potentials proposed, and r²SCAN+rVV10, optB88-vdW and RPBE are single points on those structures. optB88-vdW is close kin to rev-vdW-DF2, so their agreement shows little. RPBE has no dispersion, so it binds large fragments too weakly, to the slab and to each other. A star marks what is adsorbed. Energies are electronic, with no zero-point energy unless they say so. PET-MAD ran with D3 dispersion. The slab is Ru64, with its lowest 32 atoms held, in a cell of 1.02 nm² by 22.5 Å, with a dipole correction. Its k-mesh is 2×2 shifted for structures and 3×3 shifted for energies, which are extrapolated from a Gaussian smearing of 0.2 eV. Each energy had a search for lower electronic states. rev-vdW-DF2's also tested for a magnet, and the other methods have spin only where it found one. In a bond or a structure the slab's atoms are marked (s) and the layer's (l), and z is from the slab's highest atom under the layer alone. Atoms count as bonded within 1.22 times the sum of their covalent radii plus 0.1 Å, and hollows of different stacking aren't told apart. Wavenumbers are with the slab held still, so by the reduced mass the stretch of a bond to one of its atoms is too low, by up to about half where that atom is much the lighter. The layer is held still too, so the stretch of a heavy atom's bond to one of its light atoms can be several times too low. The layer's copies are spectators, and whatever the equation names is added to them. Every structure has that same count, which stay whole on the slab but are arranged anew, and its energy is taken against the layer alone, as its own search arranged it, which needn't be the lowest way. What is added can squeeze the spectators into the rest of a small cell, which can cost more than on a wide face at this coverage. Only a metal atom that is added, bare or in a complex, may bond to spectators, and not if one of its ligands is their like. Any other bond to one counts as another species, and so as another step. Whether such a layer would form, or last at a process's temperature, isn't tested here.", "the_layer_alone_in_rev-vdW-DF2": {"copies_by_their_bonds": {"O to 3 Ru": 6}}, "known_errors": ["Against 9 binding energies of H, O and small molecules on Ru, Rh and Ir, derived from measurements, the mean absolute error was 0.33 eV (29% of the mean size) in rev-vdW-DF2, 0.49 (43%) in r²SCAN+rVV10, 0.33 (29%) in optB88-vdW and 0.29 (25%) in RPBE. In rev-vdW-DF2, all of them were too strong. RPBE's error is mostly that of NH₃ and two alkanes, which it binds too weakly or not at all. In rev-vdW-DF2, 7 differences between them of over 0.2 eV (0.61 on average) were 25% off, and 100% had the right sign. So rev-vdW-DF2 missed our pass mark (0.2 eV and 25%, with differences under 50% off and 85% right in sign). Trends between faces are barely tested. No measured case had a halogen, a precursor or a large ligand, or was on Mo or a compound.", "That check is of clean faces. Among spectators only two values were checked, water's binding among O on Ru and CO's barrier to burning among O on Rh (with 0.44 of a layer, against the measured 0.5), and the mean absolute error was 0.18 eV (20% of the mean size) in rev-vdW-DF2, 0.33 (37%) in r²SCAN+rVV10, 0.18 (21%) in optB88-vdW and 0.27 (30%) in RPBE. These are too few for a pass.", "A lower arrangement may exist. A fragment that is no step's reactant has seldom had such a start.", "Of 161 random states and tops on covered faces, a search twice as long from another seed found one lower by over 0.1 eV for 29 (18%), by 1.12 eV at most, and only a higher one for 25. It found one for 1 of the 2 that had none.", "In 14 random cases with no spin in the narrower cells, VASP's r²SCAN+rVV10 gave the saddles' heights over their two ends within 0.008 eV of this program's on average (1.0% of their mean size), and 0.04 eV at worst."], "search": "The learned potential PET-MAD relaxed 56 starts, and then 32 changes to the lowest. Another learned potential relaxed the lowest again. DFT relaxed 4 of the proposed structures.", "reaction": "NH3(g) → NH3*", "its_energy_eV": {"covered": {"rev-vdW-DF2": -1.56, "r²SCAN+rVV10": -1.7, "optB88-vdW": -1.56, "RPBE": -0.93, "range": "0.77 eV, 54% of their mean size (0.14 eV without RPBE)", "signs": "agree"}, "clean": {"rev-vdW-DF2": -1.19, "r²SCAN+rVV10": -1.3, "optB88-vdW": -1.17, "RPBE": -0.64}}, "rise_from_the_clean_face_eV": {"rev-vdW-DF2": -0.37, "r²SCAN+rVV10": -0.4, "optB88-vdW": -0.39, "RPBE": -0.29, "range": "0.11 eV, 30% of their mean size (0.03 eV without RPBE)", "signs": "agree"}, "in_rev-vdW-DF2": {"bonded": "N to 1 Ru", "bonded_on_the_clean_face": "N to 1 Ru", "bonds_to_the_slab_Å": {"N1–Ru(s)": [2.19]}, "own_bonds_Å": {"N1–H2": 1.03, "N1–H3": 1.03, "N1–H4": 1.03}, "bader_charge_e": 0.19, "bader_charges_e": {"N1": -1.02, "H2": 0.4, "H3": 0.4, "H4": 0.4}, "work_function_eV": {"the_layer_alone": 5.8, "with_it": 4.96}, "wavenumbers_cm-1": "142 147 235 362 667 667 1191 1587 1590 3296 3406 3411", "to_the_nearest_spectators_Å": ["H2–O(l) 2.42", "H3–O(l) 2.43", "H4–O(l) 2.52"], "structure_Å": "N1 0.00 0.00 2.08; H2 -0.84 -0.47 2.43; H3 0.83 -0.50 2.43; H4 0.01 0.96 2.44; Ru(s) 0.00 0.00 -0.11; O(l) -2.59 -1.55 1.14; O(l) 2.61 -1.53 1.13; O(l) 0.10 3.11 1.13"}, "run_times": ["a search for a fragment's layers with the learned potential PET-MAD (82 atoms): 707 s on 16 vCPUs (AMD EPYC).", "anneals by molecular dynamics, and relaxations with a learned potential, and not DFT (70 atoms): 83 s on one shared H100.", "relaxations with a learned potential, and not DFT, 2 runs (70 to 74 atoms): 1 s each on one shared H100.", "rev-vdW-DF2 relaxation of a slab in our DFT code, 8 runs (70 to 74 atoms): 28 to 64 s each on 16 vCPUs (AMD EPYC).", "rev-vdW-DF2 single point on a slab in our DFT code, with a search for lower electronic states, 3 runs (70 to 74 atoms): 16 to 219 s each on 16 vCPUs (AMD EPYC).", "a search for a fragment's poses with the learned potential PET-MAD (68 atoms): 71 s on 16 vCPUs (AMD EPYC).", "a search for a fragment's poses among spectators with the learned potential PET-MAD (74 atoms): 80 s on 16 vCPUs (AMD EPYC).", "r²SCAN+rVV10 single point on a slab in our DFT code, with a search for lower electronic states, 2 runs (70 to 74 atoms): 106 to 135 s each on 16 vCPUs (AMD EPYC).", "optB88-vdW single point on a slab in our DFT code, with a search for lower electronic states, 2 runs (70 to 74 atoms): 35 to 38 s each on 16 vCPUs (AMD EPYC).", "RPBE single point on a slab in our DFT code, with a search for lower electronic states, 2 runs (70 to 74 atoms): 28 to 51 s each on 16 vCPUs (AMD EPYC).", "rev-vdW-DF2 force constants of an adsorbate by finite differences in our DFT code (74 atoms): 434 s on 16 vCPUs (AMD EPYC)."]}